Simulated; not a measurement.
{"formula": "SmBi2O4Br", "space_group": "P4/mmm", "property": "elastic stiffness", "method": {"name": "r²SCAN, from the stresses under strains of about 1% with the atoms relaxed, at 0 K", "program": "our DFT code", "known_error": "In our tests of r²SCAN on semiconductors and insulators without moments, the bulk modulus was typically 6% from the measured one (167 crystals), and the shear modulus 4%, mostly too high (57)."}, "notes": ["The constants are the independent ones, in Voigt's notation, with x along a and y in the plane of a and b.", "The first three moduli are a polycrystal's, as Hill's means of Reuss's and Voigt's bounds, and they give the sound speeds and the Debye temperature. The hydrostatic bulk modulus is a single crystal's, in the limit of zero pressure. The minimum conductivity is Cahill's estimate of what vibrations alone would carry in the same solid fully disordered, at high temperature, and isn't the crystal's.", "An elastically stable crystal can still have unstable vibrations.", "With 4f held in the core, any softening from those electrons' order or their response to a strain is left out. In our tests on 19 such crystals of trivalent lanthanides, eight of them elements, the bulk modulus was typically 4% from the measured one.", "The values leave out spin–orbit coupling.", "The remaining notes are on the crystal's structure and ground state.", "Sm is calculated as trivalent, with its 4f electrons held in the core, so their moment and levels are left out. Its PAW file is pslibrary's, regenerated with an added f projector that was set by agreement with VASP.", "Sm's empty 4f level may really lie below the conduction band, and narrow the gap.", "The gap in r²SCAN is typically 20 to 30% too narrow, by our tests.", "With spin–orbit coupling a gap in r²SCAN is usually too narrow, so it needn't be nearer the real one than the gap without.", "The ground state's values with spin–orbit coupling are our DFT code's without it, plus the changes that VASP finds in r²SCAN, since our DFT code can't add it with our PAW files that hold 4f electrons in the core."], "caution": "The crystal's structure or ground state is in some doubt; see the notes after the results.", "structure": {"cell": {"a": 3.919, "c": 9.304}, "sites": [["Sm", "1a", 0, 0, 0], ["Bi", "2h", 0.5, 0.5, 0.2703], ["O", "4i", 0, 0.5, 0.1538], ["Br", "1b", 0, 0, 0.5]], "relaxed_in": "r²SCAN", "starting_structure": "a measured one from the Crystallography Open Database"}, "values": {"bulk_modulus_GPa": 72.2, "shear_modulus_GPa": 39.3, "young_modulus_GPa": 99.7, "poisson_ratio": 0.27, "elastically_stable": true, "elastic_constants_GPa": {"C11": 169, "C12": 86.5, "C13": 31.8, "C33": 81.4, "C44": 24.2, "C66": 81.7}, "density_g_per_cm3": 8.27, "hydrostatic_bulk_modulus_GPa": 64.5, "bulk_modulus_bounds_GPa": [64.5, 79.9], "shear_modulus_bounds_GPa": [34.6, 44.0], "universal_anisotropy_index": 1.6, "bulk_over_shear_modulus": 1.84, "young_moduli_along_x_y_z_GPa": [121, 121, 73.5], "linear_compressibilities_along_x_y_z_per_TPa": [2.64, 2.64, 10.2], "longitudinal_sound_speed_km_per_s": 3.88, "transverse_sound_speed_km_per_s": 2.18, "mean_sound_speed_km_per_s": 2.42, "debye_temperature_K": 276, "minimum_lattice_thermal_conductivity_W_per_m_K": 0.67}, "ground_state": {"method": "r²SCAN", "program": "our DFT code", "energy_above_hull_meV_per_atom": 0, "magnetic_order_without_4f_moments": "none"}, "notes_on_the_results": {"notes": ["The remaining notes are on the crystal's structure and ground state.", "The ground state's band edges weren't searched for again with spin–orbit coupling, so its gap with that may be too wide."]}, "run_times": {"this_property": ["Our DFT code, r²SCAN relaxation in a fixed cell for the elastic constants, 5 runs (8 atoms, 128 k-points): from 7 s (1 step) to 15 s (5 steps) on 4 vCPUs, summing to 61 s."]}}